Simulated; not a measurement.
{"formula": "C20H16Cl2N2O4Zn2", "space_group": "P-1", "property": "one free layer's structure and bands, and the energy to peel it off the crystal", "method": {"name": "r²SCAN+rVV10, with HSE06 for the gap that is marked so", "program": "dft", "known_error": "In our tests its exfoliation energies lay within the wide scatter of measurements for three crystals and 35% under the one measurement for a fourth, the gaps of 11 monolayers were on average a fifth narrower than tunnelling spectra give on a substrate (which itself narrows them), and the ionisation energies of three dichalcogenides were within 0.15 eV of the usual values on a substrate, so that with the narrow gaps their affinities came out 0.4 to 0.6 eV too large, while wide-gap BN's ionisation energy was 1.5 eV too small. Those tests were all without HSE06."}, "notes": ["Here k is in the reciprocal vectors of the layer's cell.", "The layer's values leave out spin–orbit coupling.", "The shortest contact between the crystal's layers is H–H.", "The layer was relaxed with about 14 Å of vacuum between its images, keeping its symmetry, and wasn't tested for distortions or unstable vibrations.", "The space group and the ground state are the bulk crystal's, as are the sizes of the errors in the later notes, though their warnings about the method hold for the layer too.", "The remaining notes are on the crystal's structure and ground state.", "The gap in r²SCAN+rVV10 is typically 20 to 30% too narrow, by our tests."], "caution": "Some of these results are doubtful; see the notes after them.", "values": {"exfoliation_energy_meV_per_Å2": null, "layer_band_gap_eV": null, "layer_spacing_in_the_crystal_Å": 3.19, "shortest_contact_between_layers_Å": 2.38}, "structure": {"free_layer": {"layer_group_in_its_standard_setting": "p-1", "cell": {"a": 9.595, "b": 16.681, "gamma": 109.07}, "columns": ["element", "x", "y", "height_Å"], "atoms": [["N", 0.2044, 0.2172, -0.646], ["N", 0.7956, 0.7828, 0.646], ["H", 0.2996, 0.2429, -2.502], ["H", 0.7407, 0.6525, -1.992], ["H", 0.4461, 0.3918, -1.958], ["H", 0.4853, 0.5328, -1.405], ["H", 0.8795, 0.7995, -1.27], ["H", 0.6297, 0.4985, -0.878], ["H", 0.6762, 0.14, -0.622], ["H", 0.4129, 0.1238, -0.152], ["H", 0.5871, 0.8762, 0.152], ["H", 0.3238, 0.86, 0.622], ["H", 0.3703, 0.5015, 0.878], ["H", 0.1205, 0.2005, 1.27], ["H", 0.5147, 0.4672, 1.405], ["H", 0.5538, 0.6082, 1.958], ["H", 0.2593, 0.3475, 1.992], ["H", 0.7004, 0.7571, 2.502], ["Zn", 0.0931, 0.093, -1.132], ["Zn", 0.9069, 0.907, 1.132], ["C", 0.2939, 0.2697, -1.523], ["C", 0.3755, 0.3526, -1.203], ["C", 0.7287, 0.6726, -0.981], ["C", 0.8066, 0.7543, -0.59], ["C", 0.8038, 0.0187, -0.531], ["C", 0.55, 0.528, -0.524], ["C", 0.5981, 0.0792, -0.347], ["C", 0.6468, 0.0091, -0.262], ["C", 0.4521, 0.0701, -0.086], ["C", 0.6346, 0.6168, -0.076], ["C", 0.3654, 0.3832, 0.076], ["C", 0.5478, 0.9299, 0.086], ["C", 0.3532, 0.9909, 0.262], ["C", 0.4019, 0.9208, 0.347], ["C", 0.45, 0.472, 0.524], ["C", 0.1961, 0.9813, 0.531], ["C", 0.1934, 0.2457, 0.59], ["C", 0.2713, 0.3274, 0.981], ["C", 0.6245, 0.6474, 1.203], ["C", 0.7061, 0.7303, 1.523], ["O", 0.8915, 0.0922, -0.791], ["O", 0.845, 0.9539, -0.508], ["O", 0.1549, 0.0461, 0.508], ["O", 0.1085, 0.9078, 0.791], ["Cl", 0.1755, 0.0621, -3.004], ["Cl", 0.8245, 0.9379, 3.004]], "relaxed_in": "r²SCAN+rVV10"}, "bulk_crystal": {"cell": {"a": 7.084, "b": 7.291, "c": 9.985, "alpha": 75.5, "beta": 74.59, "gamma": 85.31}, "sites": [["N", "2i", 0.2428, 0.1071, 0.2744], ["H", "2i", 0.028, 0.7691, 0.7379], ["H", "2i", 0.1111, 0.4562, 0.6174], ["H", "2i", 0.1285, 0.3262, 0.8984], ["H", "2i", 0.192, 0.3899, 0.4555], ["H", "2i", 0.2098, 0.0668, 0.6232], ["H", "2i", 0.3415, 0.6516, 0.4077], ["H", "2i", 0.3547, 0.0554, 0.9495], ["H", "2i", 0.498, 0.9609, 0.298], ["Zn", "2i", 0.3977, 0.3423, 0.1748], ["C", "2i", 0.052, 0.0682, 0.6409], ["C", "2i", 0.0478, 0.0992, 0.2962], ["C", "2i", 0.0497, 0.7638, 0.4006], ["C", "2i", 0.0589, 0.418, 0.5339], ["C", "2i", 0.0731, 0.1835, 0.9424], ["C", "2i", 0.1274, 0.8482, 0.027], ["C", "2i", 0.1997, 0.0316, 0.9695], ["C", "2i", 0.2518, 0.7745, 0.3778], ["C", "2i", 0.2647, 0.6878, 0.0577], ["C", "2i", 0.3415, 0.9473, 0.3157], ["O", "2i", 0.1939, 0.5312, 0.136], ["O", "2i", 0.4475, 0.7132, 0.0078], ["Cl", "2i", 0.3979, 0.6215, 0.7013]], "relaxed_in": "r²SCAN+rVV10", "starting_structure": "a measured one from the Crystallography Open Database"}}, "ground_state": {"method": "r²SCAN+rVV10", "program": "dft", "energy_above_hull_meV_per_atom": 171, "magnetic_order": "none"}, "notes_on_the_results": {"notes": ["The state of the free layer is in doubt, since its cell was still changing at our limit on its steps. So the relaxed layer's figures are unreliable, and none is given as a value. Its structure is given as its runs left it.", "The layer changes its shape when it's freed, with atoms moving by up to 2.4 Å.", "The layer's gap comes out indirect, with its valence top at k = (0.5, 0) and its conduction bottom at k = (0.5, −0.5), but by under 0.1 eV, too little for the method to settle.", "In HSE06, by the DFT code, at the same positions and without spin–orbit coupling, the layer's gap is 4.42 eV, direct or nearly so. The crystal's gap in HSE06 is 4.46 eV."]}, "run_times": {"this_property": ["r²SCAN+rVV10 single point, 9 runs (46 atoms): from 11 s to 25 s (both of those: 54 k-points) on 16 vCPUs (AMD EPYC), summing to 2.5 min.", "r²SCAN+rVV10 relaxation in a fixed cell, 14 runs (46 atoms): from 35 s (6 k-points, cell with vacuum, 7 steps) to 2.3 min (6 k-points, cell with vacuum, 22 steps) on 16 vCPUs (AMD EPYC), summing to 15 min.", "r²SCAN+rVV10 single point with band energies, 2 runs (46 atoms, 6 k-points, cell with vacuum): 72 s (bands at 43 k-points) and 81 s (bands at 54 k-points) on 16 vCPUs (AMD EPYC).", "HSE06 single point with band energies (46 atoms, 2 k-points, bands at 2 k-points, cell with vacuum): 69 s on 32 vCPUs (AMD EPYC).", "HSE06 single point with band energies (46 atoms, 18 k-points, bands at 4 k-points): 55 s on 16 vCPUs (AMD EPYC).", "Together these used 6.1 vCPU-hours."]}}